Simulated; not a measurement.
{"formula": "BaZrS3", "space_group": "Pnma", "property": "the electronic and static permittivities, Born charges and optical vibrations at Γ", "method": {"name": "the dielectric response, starting from the crystal as relaxed in HSE06", "program": "our DFT code", "run_in": "HSE06", "by_quantity": ["birefringence: HSE06, of the electrons alone, at long wavelengths; in size", "refractive index: HSE06, of the electrons alone, at long wavelengths"], "in_general": "Perturbation theory gives the electronic permittivity and, except in most magnets, the Born charges. Where it can't take the ground state's functional, another stands in. Harmonic vibrations give the ions' part. Against measurements, r²SCAN's electronic permittivity was typically 5% off (HSE06's 2%), at worst 31% high or 66% low, and the top frequency 3%. Across 120 crystals, r²SCAN's static permittivity was typically 4% off below 20, and 21% above. Our DFT code gives the electrons' response and force constants. A repeat uses VASP. Our own scripts take slopes where runs give only forces or Berry phases, impose symmetry and sum rules, find the modes, and apply Gonze and Lee's formulas.", "caveats": ["Our DFT code calculated the response to a field and the vibrations at Γ by perturbation theory in HSE06, for the relaxed crystal. The force constants come from a coarser k-mesh than usual, and are corrected by the change that r²SCAN shows between the two. The field's k-mesh was a little too coarse. So the response is corrected by two thirds of the change that r²SCAN shows from that mesh to a converged one, since HSE06's electronic permittivity changed by about that share in our tests.", "Those differ slightly, which adds to the error of any difference between the runs, and can by itself fail a check."]}, "caution": "Some of these results are doubtful; see the notes after them.", "values": {"electronic_permittivity": 7.55, "static_permittivity": null, "refractive_index": 2.747, "birefringence": 0.022, "lowest_optical_vibration_at_Γ_in_cm⁻¹": 52, "highest_vibration_at_Γ_without_the_longitudinal_shift_in_cm⁻¹": 425, "highest_vibration_at_Γ_with_the_longitudinal_shift_in_cm⁻¹": 425}, "structure": {"cell": {"a": 7.116, "b": 9.989, "c": 7.007}, "sites": [["Ba", "4c", 0.0489, 0.25, 0.4893], ["Zr", "4a", 0, 0, 0], ["S", "4c", 0.4932, 0.25, 0.5639], ["S", "8d", 0.2109, 0.5335, 0.7109]], "relaxed_in": "HSE06", "starting_structure": "a calculated one from the Materials Project"}, "notes_on_the_results": {"notes": ["Our DFT code calculated the response to a field and the vibrations at Γ by perturbation theory in HSE06, for the relaxed crystal. The force constants come from a coarser k-mesh than usual, and are corrected by the change that r²SCAN shows between the two. The field's k-mesh was a little too coarse. So the response is corrected by two thirds of the change that r²SCAN shows from that mesh to a converged one, since HSE06's electronic permittivity changed by about that share in our tests. Uncorrected, its mean is 7.43.", "Electronic permittivity ε∞, with the ions held: 7.57 along a, 7.60 along b and 7.48 along c, with a mean of 7.55. Well below the gap and above the vibrations, the mean gives a refractive index of 2.747, and the birefringence is 0.022.", "Born charges in e, as means over directions: Ba +2.69, Zr +7.36, S1 −3.36 (principal values −6.07, −2.14 and −1.87), S2 −3.35 (principal values −5.97, −2.06 and −2.01).", "The static permittivity is too unsure to count as a result. It rests on a soft polar vibration, at about 53 cm⁻¹, which may need a finer k-mesh than this calculation has. As calculated, the static permittivity would be 59.2 along a, 64.6 along b and 66.8 along c, with a mean of 63.5. The polar vibrations' mean frequency, weighted by what each adds and taken over inverse squares, is only roughly 87 cm⁻¹.", "Optical vibrations at Γ, without the longitudinal shift, run from 52 to 425 cm⁻¹, and number 57. The lowest one's kinetic energy is 48% Ba, 38% Zr and 15% S, and the highest one's 100% S. With the field that a long polar wave brings, the polar vibrations reach 399 cm⁻¹ at most, so the highest frequency is still the 425 of one that isn't polar."], "on_the_method": {"caveats": ["The static permittivity is too unsure to count as a result. It rests on a soft polar vibration, at about 53 cm⁻¹, which may need a finer k-mesh than this calculation has."]}}, "run_times": {"this_calculation": ["Our DFT code, HSE06 DFPT Γ-point phonons with their ground state (20 atoms, 8 k-points): 3.7 min on 16 vCPUs (AMD EPYC).", "Our DFT code, r²SCAN DFPT Γ-point phonons with their ground state, 2 runs (20 atoms): 23 s (8 k-points) and 98 s (72 k-points) on 16 vCPUs (AMD EPYC).", "Our DFT code, HSE06 single point (20 atoms, 3×3×3 k-mesh): 61 s on 16 vCPUs (Intel Xeon).", "Our DFT code, HSE06 DFPT permittivity and Born charges with their ground state (20 atoms, 3×3×3 k-mesh): 23 min on 32 vCPUs (AMD EPYC).", "Our DFT code, r²SCAN DFPT permittivity and Born charges with their ground state (20 atoms, 3×3×3 k-mesh): 2.3 min on 16 vCPUs (Intel Xeon).", "Our DFT code, r²SCAN DFPT permittivity and Born charges with their ground state (20 atoms, 72 k-points, further k-points of its own for the field's response): 1.9 min on 16 vCPUs (Intel Xeon).", "Together these used 15 vCPU-hours."]}}